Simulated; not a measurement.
{"fragment": "SiHOCH3", "formula": "SiCH4O", "face": "ZrSi₂(021)", "about": "Part of a network of reactions for the thermal atomic layer deposition of ZrSi2 on itself. The slab was cut from the crystal at rev-vdW-DF2's lattice (a = 3.698, b = 14.789, c = 3.674 Å), and is 8.9 Å thick, with its lowest 56% of atoms held and Si outermost. In rev-vdW-DF2 it had the lowest surface energy, by only 2.8%, of 36 endings of 9 low-index faces that aren't polar, each in its smallest cell, at chemical potentials midway between those of the film's equilibria with its two neighbouring solids. In rev-vdW-DF2's tests of this slab with Cl, CO and an adatom, a finer k-mesh than the energies' moved an energy of adsorption by up to 0.02 eV (1.3%), a wider cell (where the site was the same) by 0.03 eV (2.3%), and more held layers by 0.10 eV (7.1%), where the percentages are of those energies' mean size. By rev-vdW-DF2's static energies this ending would take up more Si even at the film's Si-poor limit, so a lone fragment here binds to a face that would probably be partly covered.", "method": "Plane-wave PAW DFT. rev-vdW-DF2 made the structures and vibrations, from starts that learned potentials proposed, and r²SCAN+rVV10, optB88-vdW and RPBE are single points on those structures. optB88-vdW is close kin to rev-vdW-DF2, so their agreement shows little, and RPBE has no dispersion, so it binds large fragments too weakly. A star marks what is adsorbed. Each fragment is alone in its cell on a clean face, where a film that grows is crowded and rough. Energies are electronic, with no zero-point energy unless they say so. The slab is Zr18Si36, with its lowest 30 atoms held, in a cell of 0.92 nm² by 27.5 Å, with a dipole correction. Its k-mesh is 2×2 shifted for structures and 3×3 for energies, which are extrapolated from a Gaussian smearing of 0.2 eV. Each energy had a search for lower electronic states. rev-vdW-DF2's also tested for a magnet, and the other methods have spin only where it found one. Free molecules and solids were relaxed in rev-vdW-DF2 too, in cells and meshes of their own, and each method has one cutoff for them and the slab. Atoms count as bonded within 1.22 times the sum of their covalent radii plus 0.1 Å, and hollows of different stacking aren't told apart. Wavenumbers are with the slab held still, so by the reduced mass the stretch of a bond to one of its atoms is too low, by up to about half where that atom is much the lighter.", "search": "The learned potential PET-MAD relaxed 112 starts, which were made by docking it at random sites. It then tried 64 changes to the lowest. Another learned potential relaxed 144 more starts. DFT relaxed 5 of the proposed structures.", "known_errors": ["Against 9 binding energies of H, O and small molecules on Ru, Rh and Ir, derived from measurements, the mean absolute error was 0.33 eV (29% of the mean size) in rev-vdW-DF2, 0.49 (43%) in r²SCAN+rVV10, 0.33 (29%) in optB88-vdW and 0.29 (25%) in RPBE. In rev-vdW-DF2, all of them were too strong. RPBE's error is mostly that of NH₃ and two alkanes, which it binds too weakly or not at all. In rev-vdW-DF2, 7 differences between them of over 0.2 eV (0.61 on average) were 25% off, and 100% had the right sign. So rev-vdW-DF2 missed our pass mark (0.2 eV and 25%, with differences under 50% off and 85% right in sign). Trends between faces are barely tested. No measured case had a halogen, a precursor or a large ligand, or was on Mo or a compound.", "A random 75 early fragments were searched again, about three times as hard and from another seed. In rev-vdW-DF2 that found a state over 0.1 eV lower (3% of a mean formation energy) in 6 of them, by at most 0.8 eV. The larger ones among them had had about 50 to 65 starts on PET-MAD, where later ones have 112."], "first_starts_that_became_something_else_on_PET-MAD": {"CH3O* + SiH*": 4}, "formation_energy_eV": {"reaction": "CH4(g) + H2O(g) + SiH4(g) → SiHOCH3* + 3 H2(g)", "rev-vdW-DF2": -0.47, "r²SCAN+rVV10": -0.47, "optB88-vdW": -0.47, "RPBE": 0.62, "range": "1.09 eV, 215% of their mean size (0.00 eV without RPBE)", "signs": "differ, but only by RPBE's"}, "in_rev-vdW-DF2": {"bonded": "O to 1 Zr; Si to 2 Si and 2 Zr", "bonds_to_the_slab_Å": {"O5–Zr(s)": [2.44], "Si6–Si(s)": [2.35, 2.39], "Si6–Zr(s)": [2.98, 3.06]}, "own_bonds_Å": {"C1–H2": 1.1, "C1–H3": 1.1, "C1–H4": 1.1, "C1–O5": 1.44, "O5–Si6": 1.74, "Si6–H7": 1.5}, "bader_charge_e": -0.21, "bader_charges_e": {"C1": 0.45, "H2": 0.02, "H3": 0.02, "H4": 0.03, "O5": -1.36, "Si6": 1.25, "H7": -0.62}, "work_function_eV": {"clean": 4.95, "with_it": 4.29}, "d_band_centre_of_the_bonded_atoms_when_clean_eV": 1.29, "largest_move_of_a_slab_atom_Å": 0.2, "wavenumbers_cm-1": "89 115 158 191 219 238 264 339 532 598 730 987 1122 1144 1406 1431 1432 2084 2915 2988 3019", "poses_and_their_eV_above_it_on_the_structures_mesh": [["O to 1 Zr; Si to 2 Si and 2 Zr", 0.0], ["Si to 2 Si and 2 Zr; H to 1 Zr", 0.01], ["Si to 2 Si and 2 Zr; H to 1 Zr", 0.02], ["O to 1 Zr; Si to 2 Si and 2 Zr", 0.05]], "structure_Å": "C1 0.00 0.00 2.33; H2 -0.22 0.63 3.20; H3 0.97 -0.51 2.46; H4 -0.80 -0.75 2.20; O5 0.02 0.82 1.15; Si6 1.10 2.18 1.05; H7 1.27 2.63 2.46; Zr(s) 0.28 0.29 -1.22; Zr(s) 2.38 3.45 -1.33; Si(s) -0.37 3.18 -0.48; Si(s) 2.94 0.97 0.11"}, "run_times": ["a search for a fragment's poses with the learned potential PET-MAD (61 atoms): 451 s on 16 vCPUs (Intel Xeon).", "relaxations with a learned potential, and not DFT (61 atoms): 30 s on one shared H100.", "rev-vdW-DF2 relaxation of a slab, 6 runs (54 to 61 atoms): 18 to 179 s each on 16 vCPUs (AMD EPYC, Intel Xeon).", "rev-vdW-DF2 single point on a slab, with a search for lower electronic states, 4 runs (54 to 61 atoms): 10 to 330 s each on 16 vCPUs (AMD EPYC, Intel Xeon).", "r²SCAN+rVV10 single point on a slab, with a search for lower electronic states, 2 runs (54 to 61 atoms): 89 to 227 s each on 16 vCPUs (AMD EPYC, Intel Xeon).", "optB88-vdW single point on a slab, with a search for lower electronic states, 2 runs (54 to 61 atoms): 54 to 75 s each on 16 vCPUs (AMD EPYC, Intel Xeon).", "RPBE single point on a slab, with a search for lower electronic states, 2 runs (54 to 61 atoms): 18 to 42 s each on 16 vCPUs (AMD EPYC, Intel Xeon).", "rev-vdW-DF2 force constants of an adsorbate by finite differences in the DFT code, 2 runs (61 atoms): 205 to 244 s each on 16 vCPUs (AMD EPYC, Intel Xeon)."]}